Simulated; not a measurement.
{"formula": "Cs2Ag2MnBr6", "space_group": "R-3m", "property": "relaxed structure and formation energy", "method": {"name": "r²SCAN+U+rVV10 (U = 1.7 eV on Mn)", "program": "dft", "known_error": "On oxides and halides with a U in our tests, it missed measured formation enthalpies by 0.03 eV per atom and volumes by 2% on average. Its competing phases and elements may have used any of our builds. Put on one zero, their energies agreed within 0.13 meV per atom in nine of ten, but about one magnetic run in fifty ended in another state."}, "notes": ["A learned potential took the relaxation's first steps, and DFT finished it. No distortion of lower symmetry was looked for, except any that an order of spins or orbitals brings, so the crystal may be unstable against one.", "The hull is built from a list of measured and predicted phases of these elements, in the same method. Most of those were relaxed by a learned potential and then loosely by DFT, which in a few left the potential's cell as it was.", "The energies of the metals with a U, and of O₂, F₂ and Cl₂, each have a shift that is fitted to measured formation enthalpies.", "The formation energy is relative to bcc Cs, fcc Ag, Mn's fitted energy and solid Br₂.", "Our list of phases has no other structure of this formula, so none was compared.", "Its gap is called direct or indirect in the zone of the magnetic cell, which is twice as large as the crystal's primitive cell and folds its bands.", "In our tests on five chlorides and bromides, the gap in r²SCAN with a U was up to 1.5 eV too narrow.", "r²SCAN+U+rVV10 can choose the wrong magnetic order, or give one to a crystal that really has none."], "structure": {"cell": {"a": 8.074, "c": 19.527}, "sites": [["Cs", "6c", 0, 0, 0.241], ["Ag", "6c", 0, 0, 0.4269], ["Mn", "3a", 0, 0, 0], ["Br", "18h", 0.1499, 0.8501, 0.0851]], "relaxed_in": "r²SCAN+U+rVV10 (U = 1.7 eV on Mn)", "before_relaxation": {"source": "a calculated one from the Alexandria database", "space_group": "R-3m", "cell": {"a": 8.174, "c": 20.411}, "sites": [["Cs", "6c", 0, 0, 0.2349], ["Ag", "6c", 0, 0, 0.4254], ["Mn", "3a", 0, 0, 0], ["Br", "18h", 0.1492, 0.8508, 0.082]]}}, "values": {"formation_energy_eV_per_atom": -1.21, "energy_above_hull_meV_per_atom": 72, "band_gap_eV": 2.13, "gap_is_direct": true, "least_direct_gap_eV": 2.13, "density_g_per_cm3": 4.59, "volume_Å3_per_atom": 33.4, "magnetic_order": "antiferromagnetic", "kind_of_order_is_decided_in_this_method": true, "net_moment_μB_per_formula_unit": 0.0, "dimensions_of_bonding": 3, "is_polar": false, "nearest_neighbours_Å": {"Ag–Br": 2.57, "Mn–Br": 2.68, "Cs–Ag": 3.63}, "neighbours": {"Cs": "1 Ag at 3.63 Å and 12 Br (3 at 3.70, 6 at 4.05 and 3 at 4.31 Å) [CsBr₁₂ cuboctahedron]", "Ag": "3 Br at 2.57 Å, 1 Ag at 2.86 Å and 1 Cs at 3.63 Å [AgBr₃, with angles of 120°]", "Mn": "6 Br at 2.68 Å [MnBr₆ octahedron, angles 85 to 95°]", "Br": "1 Ag at 2.57 Å, 1 Mn at 2.68 Å (Ag–Br–Mn 145°) and 4 Cs (1 at 3.70, 2 at 4.05 and 1 at 4.31 Å)"}, "lowest_mixture_of_other_formulas": [{"formula": "CsMnBr3", "space_group": "P6_3/mmc", "share_of_atoms": 0.455, "formation_energy_eV_per_atom": -1.643, "structure_is_from": "the Materials Project"}, {"formula": "CsAgBr2", "space_group": "Cmcm", "share_of_atoms": 0.364, "formation_energy_eV_per_atom": -1.254, "structure_is_from": "the Materials Project"}, {"formula": "AgBr", "space_group": "Fm-3m", "share_of_atoms": 0.182, "formation_energy_eV_per_atom": -0.436, "structure_is_from": "the Materials Project"}], "energy_above_that_mixture_meV_per_atom": 72}, "notes_on_the_results": {"notes": ["Through its 3 Br, Ag shares corners with 3 Mn. Through its 6 Br, Mn shares corners with 6 Ag. That count leaves out Cs.", "Occupations of the d shells' natural orbitals, out of 1 for each spin, with U = 1.7 eV on Mn: Mn, majority 1.00 × 3, 0.99 × 2 and minority 0.10 × 2, 0.03 × 3."]}, "run_times": {"relaxation_and_ground_state": ["The learned potential PET-OMat, first guess at the structure, which DFT may not use (11 atoms): 13 s on 4 vCPUs (Intel Xeon).", "r²SCAN+U+rVV10 single point, 4 runs (spin-polarised): from 16 s (11 atoms, 3×3×3 k-mesh, light settings) to 33 s (22 atoms, 16 k-points, light settings) on 4 vCPUs (Intel Xeon), summing to 90 s.", "r²SCAN+U+rVV10 single point, 5 runs (spin-polarised): from 8 s (11 atoms, 128 k-points) to 26 s (22 atoms, 64 k-points) on 16 vCPUs (Intel Xeon), summing to 81 s.", "r²SCAN+U+rVV10 relaxation (11 atoms, 3×3×3 k-mesh, spin-polarised, 5 steps): 18 s on 16 vCPUs (Intel Xeon).", "r²SCAN+U+rVV10 single point with band energies, 2 runs (22 atoms, 64 k-points, spin-polarised): 19 s (bands at 5 k-points) and 56 s (bands at 58 k-points) on 16 vCPUs.", "Together these used 53 vCPU-minutes."]}}